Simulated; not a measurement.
{"material": "amorphous Hf₀.₉Dy₀.₁O₁.₉₅ on 4H-SiC", "family": "amorphous insulators on GaN and silicon carbide", "design": {"channel": "4H-SiC", "host": "Hf", "guest": "Dy", "share": 0.1, "nitrogen": 0}, "what": "one periodic stack of amorphous Hf₀.₉Dy₀.₁O₁.₉₅ and 4H-SiC(0001), with two interfaces", "formula": "Dy4Hf31C120H24O80Si120", "method": "Quenched from the melt with the learned potential PET-MAD, and partly relaxed in r²SCAN (our DFT code) with the channel's inner planes held. The barriers use this stack's line-up, HSE06 edges for the channel, and dielectric-dependent PBE0 edges for the vibrating glass. The channel is two mirrored halves, whose backs are capped with hydrogen and face each other across a gap.", "check_against_measurements": {"summary": "Barriers for holes were compared with 18 photoemission values from three groups, mostly of simple oxides on GaN. A change of insulator within one group's values was 0.63 eV off, against 1.03 eV for predicting no change, but among the metal oxides alone it was hardly better than predicting no change. Barriers for electrons failed the same check (1.6 eV off, no better than no change), and oxynitrides, the interface's own dipole and the other properties are unchecked.", "properties": {"barrier for holes": {"bar": "missed, with an error in a change of 0.63 eV, where 0.5 was allowed and predicting no change gives 1.03", "least_change_taken_as_resolved": "0.65 eV"}}, "failed": {"barrier for electrons": "an error in a change of 1.63 eV, against a bar of 0.50 and 1.60 for predicting no change"}}, "known_limit": "Against 12 measured cases on GaN and SiC, ten of this method's conduction edges were within about 0.8 eV, as often high as low. MgO's was about 3 eV too low, and that of an oxide of Al and Ti 1.5 eV too high. So a change in the barrier for electrons between insulators was no better than predicting none. Where our DFT code holds a lanthanide's 4f shell in the core, it uses pslibrary's PAW files with an added f projector. That projector was set by agreement with VASP, so a repeat in VASP isn't wholly independent.", "caveats": ["The learned potential treated Dy as Y. DFT has Dy with its 4f shell in the core, so the edges leave out any 4f levels.", "By our own rule, a cell is partly crystallised if its cations' strongest Bragg peak is over half a perfect crystal's. Glassy ones have 0.15 to 0.4 of it, and some lie between.", "The hybrid's gaps of these glasses can miss those of real films by about 2 eV either way. Silica's is 9.9 eV against a measured 8.9 (Afanas'ev and Stesmans, 2000), and MgO's barriers on GaN are 2.3 eV for holes and 0.1 for electrons, against a measured 1.2 and 2.8 (Supardan and colleagues, 2019)."], "against_photoemission": "This very pair wasn't compared. In the check's HfO₂ on 4H-SiC, the insulator's conduction edge over the channel's valence edge is 0.23 eV above one group's measured value, and the barrier for holes is 0.57 eV above one group's measured value. This design may miss by another amount.", "quench_ps": 13.8, "partly_crystallised": false, "strongest_bragg_peak_of_the_cations": 0.27, "barriers_ev": {"electrons": 0.642, "holes": 2.242}, "r2scan_gap_at_one_k_point_ev": 3.077, "largest_force_left_ev_angstrom": 0.115, "structure_from_learned_potential": {"lattice_angstrom": [[9.228, 5.328, 0.0], [-9.228, 5.328, 0.0], [0.0, 0.0, 44.565]], "sites_fractional": [["Si", 0.001, 0.4997, 0.6133], ["Si", 0.1611, 0.8286, 0.6133], ["Si", 0.9987, 0.0072, 0.6155], ["Si", 0.17, 0.341, 0.6147], ["Si", 0.3335, 0.6723, 0.6162], ["Si", 0.3283, 0.1666, 0.6152], ["Si", 0.4979, 0.5032, 0.6165], ["Si", 0.6688, 0.8337, 0.6151], ["Si", 0.4991, 0.0059, 0.6158], ["Si", 0.6647, 0.3354, 0.6148], ["Si", 0.8365, 0.6647, 0.6154], ["Si", 0.8281, 0.1681, 0.616], ["C", 0.1671, 0.6677, 0.5997], ["C", 0.3298, 0.9996, 0.6014], ["C", 0.1659, 0.1705, 0.601], ["C", 0.3349, 0.5061, 0.601], ["C", 0.5019, 0.8386, 0.6022], ["C", 0.4961, 0.3342, 0.6019], ["C", 0.6679, 0.6659, 0.6016], ["C", 0.8324, 0.0034, 0.601], ["C", 0.6644, 0.169, 0.6009], ["C", 0.8326, 0.499, 0.6001], ["C", 0.9981, 0.8373, 0.6016], ["C", 0.9984, 0.3311, 0.6012], ["Si", 0.1671, 0.6668, 0.558], ["Si", 0.333, 0.9999, 0.5586], ["Si", 0.1665, 0.1674, 0.5585], ["Si", 0.3338, 0.5013, 0.5587], ["Si", 0.5003, 0.8344, 0.5591], ["Si", 0.499, 0.3336, 0.559], ["Si", 0.6667, 0.6662, 0.5589], ["Si", 0.8332, 0.0008, 0.5587], ["Si", 0.6664, 0.1668, 0.5586], ["Si", 0.8329, 0.4997, 0.5582], ["Si", 0.9992, 0.8341, 0.5586], ["Si", 0.9995, 0.3323, 0.5586], ["C", 0.1667, 0.5, 0.5444], ["C", 0.3333, 0.8333, 0.5444], ["C", 0.1667, 1.0, 0.5444], ["C", 0.3333, 0.3333, 0.5444], ["C", 0.5, 0.6667, 0.5444], ["C", 0.5, 0.1667, 0.5444], ["C", 0.6667, 0.5, 0.5444], ["C", 0.8333, 0.8333, 0.5444], ["C", 0.6667, 1.0, 0.5444], ["C", 0.8333, 0.3333, 0.5444], ["C", 0.0, 0.6667, 0.5444], ["C", 0.0, 0.1667, 0.5444], ["Si", 0.1667, 0.5, 0.5019], ["Si", 0.3333, 0.8333, 0.5019], ["Si", 0.1667, 1.0, 0.5019], ["Si", 0.3333, 0.3333, 0.5019], ["Si", 0.5, 0.6667, 0.5019], ["Si", 0.5, 0.1667, 0.5019], ["Si", 0.6667, 0.5, 0.5019], ["Si", 0.8333, 0.8333, 0.5019], ["Si", 0.6667, 1.0, 0.5019], ["Si", 0.8333, 0.3333, 0.5019], ["Si", 0.0, 0.6667, 0.5019], ["Si", 0.0, 0.1667, 0.5019], ["C", 0.1667, 0.6667, 0.4878], ["C", 0.3333, 0.0, 0.4878], ["C", 0.1667, 0.1667, 0.4878], ["C", 0.3333, 0.5, 0.4878], ["C", 0.5, 0.8333, 0.4878], ["C", 0.5, 0.3333, 0.4878], ["C", 0.6667, 0.6667, 0.4878], ["C", 0.8333, 0.0, 0.4878], ["C", 0.6667, 0.1667, 0.4878], ["C", 0.8333, 0.5, 0.4878], ["C", 0.0, 0.8333, 0.4878], ["C", 0.0, 0.3333, 0.4878], ["Si", 0.1667, 0.6667, 0.4454], ["Si", 0.3333, 0.0, 0.4454], ["Si", 0.1667, 0.1667, 0.4454], ["Si", 0.3333, 0.5, 0.4454], ["Si", 0.5, 0.8333, 0.4454], ["Si", 0.5, 0.3333, 0.4454], ["Si", 0.6667, 0.6667, 0.4454], ["Si", 0.8333, 0.0, 0.4454], ["Si", 0.6667, 0.1667, 0.4454], ["Si", 0.8333, 0.5, 0.4454], ["Si", 0.0, 0.8333, 0.4454], ["Si", 0.0, 0.3333, 0.4454], ["C", 1.0, 0.5, 0.4314], ["C", 0.1667, 0.8333, 0.4314], ["C", 0.0, 0.0, 0.4314], ["C", 0.1667, 0.3333, 0.4314], ["C", 0.3333, 0.6667, 0.4314], ["C", 0.3333, 0.1667, 0.4314], ["C", 0.5, 0.5, 0.4314], ["C", 0.6667, 0.8333, 0.4314], ["C", 0.5, 1.0, 0.4314], ["C", 0.6667, 0.3333, 0.4314], ["C", 0.8333, 0.6667, 0.4314], ["C", 0.8333, 0.1667, 0.4314], ["Si", 1.0, 0.5, 0.3889], ["Si", 0.1667, 0.8333, 0.3889], ["Si", 0.0, 0.0, 0.3889], ["Si", 0.1667, 0.3333, 0.3889], ["Si", 0.3333, 0.6667, 0.3889], ["Si", 0.3333, 0.1667, 0.3889], ["Si", 0.5, 0.5, 0.3889], ["Si", 0.6667, 0.8333, 0.3889], ["Si", 0.5, 1.0, 0.3889], ["Si", 0.6667, 0.3333, 0.3889], ["Si", 0.8333, 0.6667, 0.3889], ["Si", 0.8333, 0.1667, 0.3889], ["C", 0.1667, 0.6667, 0.3748], ["C", 0.3333, 0.0, 0.3748], ["C", 0.1667, 0.1667, 0.3748], ["C", 0.3333, 0.5, 0.3748], ["C", 0.5, 0.8333, 0.3748], ["C", 0.5, 0.3333, 0.3748], ["C", 0.6667, 0.6667, 0.3748], ["C", 0.8333, 0.0, 0.3748], ["C", 0.6667, 0.1667, 0.3748], ["C", 0.8333, 0.5, 0.3748], ["C", 0.0, 0.8333, 0.3748], ["C", 0.0, 0.3333, 0.3748], ["H", 0.1667, 0.6667, 0.3508], ["H", 0.3333, 0.0, 0.3508], ["H", 0.1667, 0.1667, 0.3508], ["H", 0.3333, 0.5, 0.3508], ["H", 0.5, 0.8333, 0.3508], ["H", 0.5, 0.3333, 0.3508], ["H", 0.6667, 0.6667, 0.3508], ["H", 0.8333, 0.0, 0.3508], ["H", 0.6667, 0.1667, 0.3508], ["H", 0.8333, 0.5, 0.3508], ["H", 0.0, 0.8333, 0.3508], ["H", 0.0, 0.3333, 0.3508], ["Si", 0.0013, 0.5052, 0.9994], ["Si", 0.1681, 0.8358, 0.9994], ["Si", 0.0001, 0.004, 0.9992], ["Si", 0.1676, 0.3356, 0.9999], ["Si", 0.3325, 0.6666, 0.0016], ["Si", 0.3352, 0.1692, 0.9999], ["Si", 0.4982, 0.5012, 0.9997], ["Si", 0.6664, 0.8349, 0.9992], ["Si", 0.5012, 0.0039, 0.0004], ["Si", 0.672, 0.3408, 0.002], ["Si", 0.8343, 0.6732, 0.9978], ["Si", 0.8327, 0.1718, 0.0003], ["C", 0.1669, 0.6689, 0.0144], ["C", 0.3336, 0.0019, 0.0138], ["C", 0.1673, 0.1687, 0.0138], ["C", 0.3332, 0.5007, 0.0147], ["C", 0.5007, 0.8354, 0.0137], ["C", 0.5015, 0.3367, 0.0141], ["C", 0.6666, 0.6687, 0.0131], ["C", 0.8321, 0.0027, 0.0133], ["C", 0.6673, 0.1703, 0.015], ["C", 0.8378, 0.5088, 0.014], ["C", 0.0009, 0.837, 0.0129], ["C", 0.0011, 0.3374, 0.0136], ["Si", 0.1663, 0.6668, 0.0566], ["Si", 0.3331, 0.0002, 0.0563], ["Si", 0.1666, 0.1668, 0.0562], ["Si", 0.3332, 0.4998, 0.0568], ["Si", 0.5004, 0.8337, 0.0564], ["Si", 0.5001, 0.334, 0.0565], ["Si", 0.6669, 0.6669, 0.056], ["Si", 0.833, 0.0003, 0.0561], ["Si", 0.6668, 0.1671, 0.0569], ["Si", 0.8346, 0.5023, 0.0564], ["Si", 1.0, 0.8338, 0.0558], ["Si", 0.0002, 0.3342, 0.0563], ["C", 0.1667, 0.5, 0.0705], ["C", 0.3333, 0.8333, 0.0705], ["C", 0.1667, 1.0, 0.0705], ["C", 0.3333, 0.3333, 0.0705], ["C", 0.5, 0.6667, 0.0705], ["C", 0.5, 0.1667, 0.0705], ["C", 0.6667, 0.5, 0.0705], ["C", 0.8333, 0.8333, 0.0705], ["C", 0.6667, 1.0, 0.0705], ["C", 0.8333, 0.3333, 0.0705], ["C", 0.0, 0.6667, 0.0705], ["C", 0.0, 0.1667, 0.0705], ["Si", 0.1667, 0.5, 0.113], ["Si", 0.3333, 0.8333, 0.113], ["Si", 0.1667, 1.0, 0.113], ["Si", 0.3333, 0.3333, 0.113], ["Si", 0.5, 0.6667, 0.113], ["Si", 0.5, 0.1667, 0.113], ["Si", 0.6667, 0.5, 0.113], ["Si", 0.8333, 0.8333, 0.113], ["Si", 0.6667, 1.0, 0.113], ["Si", 0.8333, 0.3333, 0.113], ["Si", 0.0, 0.6667, 0.113], ["Si", 0.0, 0.1667, 0.113], ["C", 0.1667, 0.6667, 0.1271], ["C", 0.3333, 0.0, 0.1271], ["C", 0.1667, 0.1667, 0.1271], ["C", 0.3333, 0.5, 0.1271], ["C", 0.5, 0.8333, 0.1271], ["C", 0.5, 0.3333, 0.1271], ["C", 0.6667, 0.6667, 0.1271], ["C", 0.8333, 0.0, 0.1271], ["C", 0.6667, 0.1667, 0.1271], ["C", 0.8333, 0.5, 0.1271], ["C", 0.0, 0.8333, 0.1271], ["C", 0.0, 0.3333, 0.1271], ["Si", 0.1667, 0.6667, 0.1695], ["Si", 0.3333, 0.0, 0.1695], ["Si", 0.1667, 0.1667, 0.1695], ["Si", 0.3333, 0.5, 0.1695], ["Si", 0.5, 0.8333, 0.1695], ["Si", 0.5, 0.3333, 0.1695], ["Si", 0.6667, 0.6667, 0.1695], ["Si", 0.8333, 0.0, 0.1695], ["Si", 0.6667, 0.1667, 0.1695], ["Si", 0.8333, 0.5, 0.1695], ["Si", 0.0, 0.8333, 0.1695], ["Si", 0.0, 0.3333, 0.1695], ["C", 1.0, 0.5, 0.1835], ["C", 0.1667, 0.8333, 0.1835], ["C", 0.0, 0.0, 0.1835], ["C", 0.1667, 0.3333, 0.1835], ["C", 0.3333, 0.6667, 0.1835], ["C", 0.3333, 0.1667, 0.1835], ["C", 0.5, 0.5, 0.1835], ["C", 0.6667, 0.8333, 0.1835], ["C", 0.5, 1.0, 0.1835], ["C", 0.6667, 0.3333, 0.1835], ["C", 0.8333, 0.6667, 0.1835], ["C", 0.8333, 0.1667, 0.1835], ["Si", 1.0, 0.5, 0.226], ["Si", 0.1667, 0.8333, 0.226], ["Si", 0.0, 0.0, 0.226], ["Si", 0.1667, 0.3333, 0.226], ["Si", 0.3333, 0.6667, 0.226], ["Si", 0.3333, 0.1667, 0.226], ["Si", 0.5, 0.5, 0.226], ["Si", 0.6667, 0.8333, 0.226], ["Si", 0.5, 1.0, 0.226], ["Si", 0.6667, 0.3333, 0.226], ["Si", 0.8333, 0.6667, 0.226], ["Si", 0.8333, 0.1667, 0.226], ["C", 0.1667, 0.6667, 0.2401], ["C", 0.3333, 0.0, 0.2401], ["C", 0.1667, 0.1667, 0.2401], ["C", 0.3333, 0.5, 0.2401], ["C", 0.5, 0.8333, 0.2401], ["C", 0.5, 0.3333, 0.2401], ["C", 0.6667, 0.6667, 0.2401], ["C", 0.8333, 0.0, 0.2401], ["C", 0.6667, 0.1667, 0.2401], ["C", 0.8333, 0.5, 0.2401], ["C", 0.0, 0.8333, 0.2401], ["C", 0.0, 0.3333, 0.2401], ["H", 0.1667, 0.6667, 0.2642], ["H", 0.3333, 0.0, 0.2642], ["H", 0.1667, 0.1667, 0.2642], ["H", 0.3333, 0.5, 0.2642], ["H", 0.5, 0.8333, 0.2642], ["H", 0.5, 0.3333, 0.2642], ["H", 0.6667, 0.6667, 0.2642], ["H", 0.8333, 0.0, 0.2642], ["H", 0.6667, 0.1667, 0.2642], ["H", 0.8333, 0.5, 0.2642], ["H", 0.0, 0.8333, 0.2642], ["H", 0.0, 0.3333, 0.2642], ["Hf", 0.0125, 0.6258, 0.6818], ["O", 0.1927, 0.0514, 0.7047], ["O", 0.7214, 0.9494, 0.8526], ["O", 0.1638, 0.8856, 0.8212], ["Hf", 0.3502, 0.3115, 0.931], ["O", 0.9075, 0.0547, 0.7934], ["O", 0.5865, 0.0603, 0.8987], ["Hf", 0.7772, 0.154, 0.8731], ["Hf", 0.6393, 0.2472, 0.8156], ["O", 0.0107, 0.4146, 0.7664], ["O", 0.1723, 0.823, 0.9629], ["O", 0.5984, 0.6558, 0.7073], ["O", 0.8048, 0.1572, 0.6531], ["O", 0.3073, 0.3372, 0.7114], ["O", 0.352, 0.2479, 0.8844], ["O", 0.8967, 0.8221, 0.8364], ["Hf", 0.8083, 0.9904, 0.68], ["O", 0.375, 0.7678, 0.9126], ["O", 0.1606, 0.0416, 0.7634], ["O", 0.5142, 0.0174, 0.964], ["O", 0.8302, 0.1858, 0.9633], ["O", 0.7303, 0.199, 0.7325], ["O", 0.3021, 0.1462, 0.6527], ["O", 0.8814, 0.9165, 0.7143], ["O", 0.1263, 0.5404, 0.7105], ["O", 0.1755, 0.8047, 0.7081], ["Hf", 0.3993, 0.9118, 0.878], ["O", 0.0081, 0.5143, 0.9618], ["Hf", 0.3815, 0.2124, 0.7314], ["O", 0.8332, 0.3178, 0.9133], ["O", 0.0341, 0.6488, 0.9005], ["O", 0.4483, 0.0654, 0.7106], ["O", 0.9226, 0.8477, 0.8945], ["Hf", 0.2995, 0.9748, 0.6768], ["Hf", 0.9405, 0.3409, 0.7245], ["O", 0.6155, 0.5975, 0.7692], ["Hf", 0.035, 0.8662, 0.733], ["O", 0.7219, 0.5735, 0.8825], ["Hf", 0.6448, 0.1806, 0.9375], ["O", 0.4919, 0.8186, 0.8131], ["O", 0.3371, 0.6824, 0.6524], ["Dy", 0.8126, 0.5237, 0.9272], ["O", 0.5125, 0.3303, 0.8305], ["Dy", 0.0617, 0.2845, 0.799], ["O", 0.2436, 0.6793, 0.7906], ["O", 0.5688, 0.3146, 0.9181], ["O", 0.8905, 0.6761, 0.7101], ["Dy", 0.3823, 0.5834, 0.6888], ["O", 0.6629, 0.825, 0.9615], ["O", 0.3085, 0.4406, 0.7957], ["Hf", 0.0434, 0.7995, 0.8652], ["Dy", 0.6766, 0.529, 0.684], ["Hf", 0.1839, 0.2606, 0.8683], ["O", 0.9845, 0.6083, 0.8441], ["Hf", 0.0056, 0.2884, 0.9306], ["O", 0.1283, 0.1516, 0.8298], ["Hf", 0.3535, 0.9008, 0.8042], ["O", 0.6921, 0.3516, 0.9656], ["O", 0.4887, 0.0292, 0.653], ["O", 0.9858, 0.0016, 0.9627], ["O", 0.5476, 0.614, 0.8343], ["O", 0.6536, 0.7823, 0.9045], ["Hf", 0.0923, 0.519, 0.8692], ["O", 0.4697, 0.0349, 0.8397], ["Hf", 0.8452, 0.9072, 0.9294], ["Hf", 0.3456, 0.6101, 0.8238], ["O", 0.8309, 0.6794, 0.9606], ["Hf", 0.5503, 0.9819, 0.74], ["O", 0.1426, 0.2211, 0.9132], ["O", 0.8561, 0.6522, 0.6516], ["O", 0.2782, 0.7189, 0.8542], ["O", 0.7789, 0.4342, 0.7975], ["O", 0.0472, 0.7038, 0.7624], ["Hf", 0.712, 0.7652, 0.7432], ["O", 0.5794, 0.0712, 0.7866], ["O", 0.4177, 0.7576, 0.7265], ["O", 0.4815, 0.4992, 0.9628], ["O", 0.6443, 0.996, 0.6984], ["O", 0.0877, 0.4673, 0.8236], ["O", 0.233, 0.9284, 0.8859], ["O", 0.4984, 0.5099, 0.6533], ["O", 0.7975, 0.1903, 0.8246], ["Hf", 0.1558, 0.2026, 0.6816], ["O", 0.5616, 0.3222, 0.7074], ["Hf", 0.0349, 0.9613, 0.8005], ["O", 0.3294, 0.6598, 0.9645], ["Hf", 0.485, 0.6702, 0.9326], ["O", 0.1411, 0.4891, 0.9133], ["O", 0.4629, 0.2754, 0.7717], ["Hf", 0.5658, 0.3721, 0.8745], ["O", 0.8942, 0.8217, 0.7685], ["O", 0.1513, 0.8131, 0.6509], ["O", 0.9982, 0.0317, 0.6529], ["O", 0.6583, 0.3334, 0.6514], ["O", 0.9966, 0.2897, 0.8723], ["Hf", 0.1808, 0.6802, 0.9357], ["Hf", 0.4981, 0.4473, 0.7962], ["O", 0.6949, 0.2929, 0.8611], ["Hf", 0.7028, 0.9859, 0.8067], ["O", 0.6876, 0.8363, 0.6514], ["Hf", 0.2234, 0.699, 0.7438], ["O", 0.015, 0.5045, 0.649], ["O", 0.8544, 0.081, 0.9112], ["O", 0.8458, 0.4114, 0.6957], ["O", 0.6634, 0.9032, 0.7623], ["O", 0.3462, 0.917, 0.7593], ["O", 0.2667, 0.4679, 0.8595], ["O", 0.1875, 0.3514, 0.6517], ["Hf", 0.9913, 0.5632, 0.7982], ["O", 0.1675, 0.3343, 0.9631], ["Hf", 0.6534, 0.2043, 0.6864], ["Hf", 0.7164, 0.7502, 0.8626], ["O", 0.9872, 0.202, 0.7027], ["O", 0.4361, 0.501, 0.9084], ["O", 0.341, 0.1792, 0.9635]]}, "structure_after_r2scan": {"lattice_angstrom": [[9.228, 5.328, 0.0], [-9.228, 5.328, 0.0], [0.0, 0.0, 44.565]], "sites_fractional": [["Si", 0.0013, 0.4971, 0.613], ["Si", 0.1614, 0.8261, 0.6131], ["Si", 0.9988, 0.0039, 0.6152], ["Si", 0.1706, 0.3383, 0.6148], ["Si", 0.3339, 0.6694, 0.616], ["Si", 0.3288, 0.1631, 0.6151], ["Si", 0.4988, 0.5004, 0.6161], ["Si", 0.6689, 0.8308, 0.6151], ["Si", 0.4996, 0.0027, 0.6154], ["Si", 0.6654, 0.3323, 0.6146], ["Si", 0.8368, 0.662, 0.6153], ["Si", 0.8285, 0.1651, 0.616], ["C", 0.1672, 0.6654, 0.5996], ["C", 0.3302, 0.997, 0.6013], ["C", 0.1664, 0.168, 0.6011], ["C", 0.3351, 0.5035, 0.601], ["C", 0.5023, 0.836, 0.6021], ["C", 0.4966, 0.3314, 0.6019], ["C", 0.6684, 0.6638, 0.6016], ["C", 0.8324, 0.0006, 0.6011], ["C", 0.665, 0.1665, 0.6008], ["C", 0.8329, 0.4967, 0.6], ["C", 0.9985, 0.8349, 0.6016], ["C", 0.9989, 0.3287, 0.6012], ["Si", 0.1672, 0.6665, 0.558], ["Si", 0.3329, 0.9994, 0.5585], ["Si", 0.1666, 0.167, 0.5585], ["Si", 0.3338, 0.5009, 0.5587], ["Si", 0.5005, 0.834, 0.5591], ["Si", 0.499, 0.333, 0.5589], ["Si", 0.6669, 0.6657, 0.5589], ["Si", 0.8332, 0.0004, 0.5586], ["Si", 0.6666, 0.1664, 0.5585], ["Si", 0.8328, 0.4992, 0.5582], ["Si", 0.9992, 0.8336, 0.5586], ["Si", 0.9995, 0.3318, 0.5586], ["C", 0.1667, 0.5, 0.5444], ["C", 0.3333, 0.8333, 0.5444], ["C", 0.1667, 1.0, 0.5444], ["C", 0.3333, 0.3333, 0.5444], ["C", 0.5, 0.6667, 0.5444], ["C", 0.5, 0.1667, 0.5444], ["C", 0.6667, 0.5, 0.5444], ["C", 0.8333, 0.8333, 0.5444], ["C", 0.6667, 1.0, 0.5444], ["C", 0.8333, 0.3333, 0.5444], ["C", 0.0, 0.6667, 0.5444], ["C", 0.0, 0.1667, 0.5444], ["Si", 0.1667, 0.5, 0.5019], ["Si", 0.3333, 0.8333, 0.5019], ["Si", 0.1667, 1.0, 0.5019], ["Si", 0.3333, 0.3333, 0.5019], ["Si", 0.5, 0.6667, 0.5019], ["Si", 0.5, 0.1667, 0.5019], ["Si", 0.6667, 0.5, 0.5019], ["Si", 0.8333, 0.8333, 0.5019], ["Si", 0.6667, 1.0, 0.5019], ["Si", 0.8333, 0.3333, 0.5019], ["Si", 0.0, 0.6667, 0.5019], ["Si", 0.0, 0.1667, 0.5019], ["C", 0.1667, 0.6667, 0.4878], ["C", 0.3333, 0.0, 0.4878], ["C", 0.1667, 0.1667, 0.4878], ["C", 0.3333, 0.5, 0.4878], ["C", 0.5, 0.8333, 0.4878], ["C", 0.5, 0.3333, 0.4878], ["C", 0.6667, 0.6667, 0.4878], ["C", 0.8333, 0.0, 0.4878], ["C", 0.6667, 0.1667, 0.4878], ["C", 0.8333, 0.5, 0.4878], ["C", 0.0, 0.8333, 0.4878], ["C", 0.0, 0.3333, 0.4878], ["Si", 0.1667, 0.6667, 0.4454], ["Si", 0.3333, 0.0, 0.4454], ["Si", 0.1667, 0.1667, 0.4454], ["Si", 0.3333, 0.5, 0.4454], ["Si", 0.5, 0.8333, 0.4454], ["Si", 0.5, 0.3333, 0.4454], ["Si", 0.6667, 0.6667, 0.4454], ["Si", 0.8333, 0.0, 0.4454], ["Si", 0.6667, 0.1667, 0.4454], ["Si", 0.8333, 0.5, 0.4454], ["Si", 0.0, 0.8333, 0.4454], ["Si", 0.0, 0.3333, 0.4454], ["C", 1.0, 0.5, 0.4314], ["C", 0.1667, 0.8333, 0.4314], ["C", 0.0, 0.0, 0.4314], ["C", 0.1667, 0.3333, 0.4314], ["C", 0.3333, 0.6667, 0.4314], ["C", 0.3333, 0.1667, 0.4314], ["C", 0.5, 0.5, 0.4314], ["C", 0.6667, 0.8333, 0.4314], ["C", 0.5, 1.0, 0.4314], ["C", 0.6667, 0.3333, 0.4314], ["C", 0.8333, 0.6667, 0.4314], ["C", 0.8333, 0.1667, 0.4314], ["Si", 1.0, 0.5, 0.3889], ["Si", 0.1667, 0.8333, 0.3889], ["Si", 0.0, 0.0, 0.3889], ["Si", 0.1667, 0.3333, 0.3889], ["Si", 0.3333, 0.6667, 0.3889], ["Si", 0.3333, 0.1667, 0.3889], ["Si", 0.5, 0.5, 0.3889], ["Si", 0.6667, 0.8333, 0.3889], ["Si", 0.5, 1.0, 0.3889], ["Si", 0.6667, 0.3333, 0.3889], ["Si", 0.8333, 0.6667, 0.3889], ["Si", 0.8333, 0.1667, 0.3889], ["C", 0.1667, 0.6667, 0.3748], ["C", 0.3333, 0.0, 0.3748], ["C", 0.1667, 0.1667, 0.3748], ["C", 0.3333, 0.5, 0.3748], ["C", 0.5, 0.8333, 0.3748], ["C", 0.5, 0.3333, 0.3748], ["C", 0.6667, 0.6667, 0.3748], ["C", 0.8333, 0.0, 0.3748], ["C", 0.6667, 0.1667, 0.3748], ["C", 0.8333, 0.5, 0.3748], ["C", 0.0, 0.8333, 0.3748], ["C", 0.0, 0.3333, 0.3748], ["H", 0.1667, 0.6667, 0.3508], ["H", 0.3333, 0.0, 0.3508], ["H", 0.1667, 0.1667, 0.3508], ["H", 0.3333, 0.5, 0.3508], ["H", 0.5, 0.8333, 0.3508], ["H", 0.5, 0.3333, 0.3508], ["H", 0.6667, 0.6667, 0.3508], ["H", 0.8333, 0.0, 0.3508], ["H", 0.6667, 0.1667, 0.3508], ["H", 0.8333, 0.5, 0.3508], ["H", 0.0, 0.8333, 0.3508], ["H", 0.0, 0.3333, 0.3508], ["Si", 0.0001, 0.5028, 0.9995], ["Si", 0.1681, 0.8332, 0.9991], ["Si", 0.9999, 0.0016, 0.9993], ["Si", 0.166, 0.3328, 0.0003], ["Si", 0.3319, 0.6637, 0.0018], ["Si", 0.3343, 0.1667, 1.0], ["Si", 0.4977, 0.4979, 1.0], ["Si", 0.6656, 0.832, 0.9994], ["Si", 0.5003, 0.0008, 0.0004], ["Si", 0.6708, 0.3367, 0.0017], ["Si", 0.8333, 0.6705, 0.9977], ["Si", 0.8325, 0.1683, 0.0005], ["C", 0.1666, 0.6666, 0.0143], ["C", 0.333, 0.9996, 0.0137], ["C", 0.1667, 0.1664, 0.0138], ["C", 0.3327, 0.4981, 0.0147], ["C", 0.5, 0.8329, 0.0137], ["C", 0.5014, 0.334, 0.014], ["C", 0.6661, 0.6662, 0.0132], ["C", 0.8319, 0.0001, 0.0134], ["C", 0.6668, 0.1674, 0.0149], ["C", 0.8359, 0.5057, 0.0137], ["C", 0.0007, 0.8345, 0.0127], ["C", 0.9996, 0.3352, 0.0137], ["Si", 0.1662, 0.6664, 0.0565], ["Si", 0.3329, 0.9997, 0.0562], ["Si", 0.1665, 0.1663, 0.0562], ["Si", 0.3331, 0.4993, 0.0567], ["Si", 0.5003, 0.8333, 0.0564], ["Si", 0.5001, 0.3335, 0.0564], ["Si", 0.6667, 0.6664, 0.056], ["Si", 0.8328, 0.9998, 0.0562], ["Si", 0.6666, 0.1666, 0.0568], ["Si", 0.8342, 0.5018, 0.0563], ["Si", 0.0, 0.8333, 0.0557], ["Si", 0.9999, 0.3339, 0.0563], ["C", 0.1667, 0.5, 0.0705], ["C", 0.3333, 0.8333, 0.0705], ["C", 0.1667, 1.0, 0.0705], ["C", 0.3333, 0.3333, 0.0705], ["C", 0.5, 0.6667, 0.0705], ["C", 0.5, 0.1667, 0.0705], ["C", 0.6667, 0.5, 0.0705], ["C", 0.8333, 0.8333, 0.0705], ["C", 0.6667, 1.0, 0.0705], ["C", 0.8333, 0.3333, 0.0705], ["C", 0.0, 0.6667, 0.0705], ["C", 0.0, 0.1667, 0.0705], ["Si", 0.1667, 0.5, 0.113], ["Si", 0.3333, 0.8333, 0.113], ["Si", 0.1667, 1.0, 0.113], ["Si", 0.3333, 0.3333, 0.113], ["Si", 0.5, 0.6667, 0.113], ["Si", 0.5, 0.1667, 0.113], ["Si", 0.6667, 0.5, 0.113], ["Si", 0.8333, 0.8333, 0.113], ["Si", 0.6667, 1.0, 0.113], ["Si", 0.8333, 0.3333, 0.113], ["Si", 0.0, 0.6667, 0.113], ["Si", 0.0, 0.1667, 0.113], ["C", 0.1667, 0.6667, 0.1271], ["C", 0.3333, 0.0, 0.1271], ["C", 0.1667, 0.1667, 0.1271], ["C", 0.3333, 0.5, 0.1271], ["C", 0.5, 0.8333, 0.1271], ["C", 0.5, 0.3333, 0.1271], ["C", 0.6667, 0.6667, 0.1271], ["C", 0.8333, 0.0, 0.1271], ["C", 0.6667, 0.1667, 0.1271], ["C", 0.8333, 0.5, 0.1271], ["C", 0.0, 0.8333, 0.1271], ["C", 0.0, 0.3333, 0.1271], ["Si", 0.1667, 0.6667, 0.1695], ["Si", 0.3333, 0.0, 0.1695], ["Si", 0.1667, 0.1667, 0.1695], ["Si", 0.3333, 0.5, 0.1695], ["Si", 0.5, 0.8333, 0.1695], ["Si", 0.5, 0.3333, 0.1695], ["Si", 0.6667, 0.6667, 0.1695], ["Si", 0.8333, 0.0, 0.1695], ["Si", 0.6667, 0.1667, 0.1695], ["Si", 0.8333, 0.5, 0.1695], ["Si", 0.0, 0.8333, 0.1695], ["Si", 0.0, 0.3333, 0.1695], ["C", 1.0, 0.5, 0.1835], ["C", 0.1667, 0.8333, 0.1835], ["C", 0.0, 0.0, 0.1835], ["C", 0.1667, 0.3333, 0.1835], ["C", 0.3333, 0.6667, 0.1835], ["C", 0.3333, 0.1667, 0.1835], ["C", 0.5, 0.5, 0.1835], ["C", 0.6667, 0.8333, 0.1835], ["C", 0.5, 1.0, 0.1835], ["C", 0.6667, 0.3333, 0.1835], ["C", 0.8333, 0.6667, 0.1835], ["C", 0.8333, 0.1667, 0.1835], ["Si", 1.0, 0.5, 0.226], ["Si", 0.1667, 0.8333, 0.226], ["Si", 0.0, 0.0, 0.226], ["Si", 0.1667, 0.3333, 0.226], ["Si", 0.3333, 0.6667, 0.226], ["Si", 0.3333, 0.1667, 0.226], ["Si", 0.5, 0.5, 0.226], ["Si", 0.6667, 0.8333, 0.226], ["Si", 0.5, 1.0, 0.226], ["Si", 0.6667, 0.3333, 0.226], ["Si", 0.8333, 0.6667, 0.226], ["Si", 0.8333, 0.1667, 0.226], ["C", 0.1667, 0.6667, 0.2401], ["C", 0.3333, 0.0, 0.2401], ["C", 0.1667, 0.1667, 0.2401], ["C", 0.3333, 0.5, 0.2401], ["C", 0.5, 0.8333, 0.2401], ["C", 0.5, 0.3333, 0.2401], ["C", 0.6667, 0.6667, 0.2401], ["C", 0.8333, 0.0, 0.2401], ["C", 0.6667, 0.1667, 0.2401], ["C", 0.8333, 0.5, 0.2401], ["C", 0.0, 0.8333, 0.2401], ["C", 0.0, 0.3333, 0.2401], ["H", 0.1667, 0.6667, 0.2642], ["H", 0.3333, 0.0, 0.2642], ["H", 0.1667, 0.1667, 0.2642], ["H", 0.3333, 0.5, 0.2642], ["H", 0.5, 0.8333, 0.2642], ["H", 0.5, 0.3333, 0.2642], ["H", 0.6667, 0.6667, 0.2642], ["H", 0.8333, 0.0, 0.2642], ["H", 0.6667, 0.1667, 0.2642], ["H", 0.8333, 0.5, 0.2642], ["H", 0.0, 0.8333, 0.2642], ["H", 0.0, 0.3333, 0.2642], ["Hf", 0.0133, 0.619, 0.6814], ["O", 0.1933, 0.0419, 0.7044], ["O", 0.7198, 0.9313, 0.8527], ["O", 0.1643, 0.8659, 0.8207], ["Hf", 0.3627, 0.3053, 0.9301], ["O", 0.9077, 0.0364, 0.7932], ["O", 0.5884, 0.0476, 0.8989], ["Hf", 0.7801, 0.1353, 0.8734], ["Hf", 0.6504, 0.2336, 0.8148], ["O", 0.0191, 0.4027, 0.7656], ["O", 0.1736, 0.8189, 0.9625], ["O", 0.5962, 0.641, 0.7078], ["O", 0.8051, 0.1511, 0.6532], ["O", 0.3087, 0.3285, 0.7112], ["O", 0.362, 0.2442, 0.8825], ["O", 0.898, 0.8078, 0.8367], ["Hf", 0.8111, 0.9825, 0.6801], ["O", 0.3742, 0.7566, 0.9125], ["O", 0.1639, 0.0268, 0.7638], ["O", 0.513, 0.0111, 0.9639], ["O", 0.8301, 0.1777, 0.9633], ["O", 0.7333, 0.1885, 0.7317], ["O", 0.3027, 0.1394, 0.6527], ["O", 0.8819, 0.9045, 0.7143], ["O", 0.1276, 0.5301, 0.7097], ["O", 0.178, 0.7953, 0.7079], ["Hf", 0.402, 0.8989, 0.878], ["O", 0.0044, 0.5144, 0.9619], ["Hf", 0.3833, 0.2027, 0.7306], ["O", 0.8364, 0.3055, 0.9133], ["O", 0.0349, 0.6373, 0.9005], ["O", 0.4494, 0.0551, 0.7107], ["O", 0.9231, 0.8324, 0.8948], ["Hf", 0.3015, 0.9666, 0.6766], ["Hf", 0.9432, 0.3319, 0.7238], ["O", 0.6199, 0.5848, 0.7701], ["Hf", 0.0377, 0.8561, 0.733], ["O", 0.7265, 0.5587, 0.8823], ["Hf", 0.6493, 0.1703, 0.9378], ["O", 0.4931, 0.8004, 0.8122], ["O", 0.3377, 0.6782, 0.6522], ["Dy", 0.8158, 0.5136, 0.9282], ["O", 0.5271, 0.3201, 0.8292], ["Dy", 0.0592, 0.2681, 0.7992], ["O", 0.2453, 0.663, 0.7903], ["O", 0.5718, 0.3041, 0.9175], ["O", 0.8901, 0.6653, 0.7102], ["Dy", 0.3827, 0.5743, 0.6877], ["O", 0.6622, 0.8201, 0.9618], ["O", 0.3079, 0.4228, 0.7959], ["Hf", 0.0437, 0.784, 0.8656], ["Dy", 0.6761, 0.5188, 0.6835], ["Hf", 0.1867, 0.2471, 0.8684], ["O", 0.9872, 0.5938, 0.8441], ["Hf", 0.0089, 0.2738, 0.9305], ["O", 0.1291, 0.1363, 0.8298], ["Hf", 0.3554, 0.8841, 0.8041], ["O", 0.6914, 0.3432, 0.9652], ["O", 0.4896, 0.0239, 0.6527], ["O", 0.9859, 0.9998, 0.9627], ["O", 0.5489, 0.5981, 0.8349], ["O", 0.6552, 0.7675, 0.9051], ["Hf", 0.0935, 0.5044, 0.8697], ["O", 0.4752, 0.0188, 0.8391], ["Hf", 0.8454, 0.8897, 0.9304], ["Hf", 0.3467, 0.593, 0.824], ["O", 0.8301, 0.6769, 0.9602], ["Hf", 0.5535, 0.9703, 0.7393], ["O", 0.1518, 0.2124, 0.9131], ["O", 0.8559, 0.6472, 0.6516], ["O", 0.2825, 0.7058, 0.8539], ["O", 0.7905, 0.4171, 0.7964], ["O", 0.0521, 0.6917, 0.7619], ["Hf", 0.7143, 0.7494, 0.743], ["O", 0.5859, 0.0581, 0.7861], ["O", 0.4188, 0.7484, 0.7247], ["O", 0.4843, 0.4938, 0.9628], ["O", 0.6452, 0.987, 0.6977], ["O", 0.0908, 0.4532, 0.8237], ["O", 0.2362, 0.9175, 0.885], ["O", 0.5002, 0.5049, 0.6529], ["O", 0.8046, 0.173, 0.8244], ["Hf", 0.1589, 0.1954, 0.6809], ["O", 0.5625, 0.3116, 0.7068], ["Hf", 0.0372, 0.9462, 0.8007], ["O", 0.3282, 0.6536, 0.9647], ["Hf", 0.4849, 0.6623, 0.9333], ["O", 0.1395, 0.4778, 0.9139], ["O", 0.4641, 0.2645, 0.7708], ["Hf", 0.5761, 0.3575, 0.8734], ["O", 0.8975, 0.8074, 0.7685], ["O", 0.1521, 0.8096, 0.6507], ["O", 0.9985, 0.0262, 0.6527], ["O", 0.6598, 0.3282, 0.6513], ["O", 0.9988, 0.275, 0.8726], ["Hf", 0.1809, 0.673, 0.9362], ["Hf", 0.4986, 0.4321, 0.7961], ["O", 0.7025, 0.2763, 0.8605], ["Hf", 0.7038, 0.9682, 0.8063], ["O", 0.6874, 0.8306, 0.6514], ["Hf", 0.2265, 0.6861, 0.7433], ["O", 0.0153, 0.4994, 0.6487], ["O", 0.8576, 0.0653, 0.9112], ["O", 0.8476, 0.4028, 0.6954], ["O", 0.6627, 0.8863, 0.7615], ["O", 0.3506, 0.902, 0.7594], ["O", 0.2671, 0.4536, 0.8599], ["O", 0.1898, 0.3465, 0.6518], ["Hf", 0.0002, 0.5536, 0.7982], ["O", 0.1612, 0.3299, 0.9636], ["Hf", 0.6562, 0.1959, 0.6856], ["Hf", 0.718, 0.735, 0.8634], ["O", 0.9879, 0.1915, 0.7021], ["O", 0.4337, 0.4942, 0.9088], ["O", 0.3402, 0.1745, 0.9636]]}, "definitions": "The barrier for holes is the channel's valence edge less the insulator's, and that for electrons is the insulator's conduction edge less the channel's. By our own rule, the glass's valence edge passes over one filled level for every 20 anions, which in oxides usually puts it 0.2 to 0.7 eV under the highest, and with nitrogen can put it further. Its conduction edge passes over up to as many empty levels that are spread over fewer than ten atoms.", "run_times": ["r²SCAN and HSE06 on the channel's crystal in our DFT code (8 atoms): 8 s on 16 vCPUs (Intel Xeon).", "melt, quench and vibrations of the glass with PET-MAD, 6 runs (103 atoms): 875 to 1,876 s each on 4 vCPUs (AMD EPYC, Intel Xeon).", "r²SCAN relaxation of the glass in our DFT code, 6 runs (103 atoms): 170 to 494 s each on 16 vCPUs (AMD EPYC, Intel Xeon).", "levels of the glass in our DFT code, once with HSE06 and twice with dielectric-dependent PBE0, 6 runs (103 atoms): 437 to 1,045 s each on 16 vCPUs (AMD EPYC, Intel Xeon).", "melt and quench of the insulator on the channel with PET-MAD, 10 runs (283 atoms): 906 to 2,776 s each on 16 vCPUs (AMD EPYC, Intel Xeon).", "r²SCAN relaxation of the stack in our DFT code, 10 runs (379 atoms): 238 to 1,894 s each on 16 vCPUs (AMD EPYC, Intel Xeon)."]}